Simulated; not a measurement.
{"formula": "GdPaRu2", "space_group": "P4/mmm", "property": "orbital make-up of the electronic states", "method": {"name": "r²SCAN, with Löwdin's projections of the states", "program": "our DFT code", "known_error": "In our tests on 61 crystals, our DFT code and VASP agreed within 0.05 eV on a centre and 1 point on a share nine times in ten, but another choice of orbitals often changes a share by 10 to 60% of itself, and typically moves a centre by 0.1 eV, or by 0.3 for an early metal's d and 0.7 for a metal's p."}, "notes": ["Our DFT code projects the states on free atoms' orbitals, made orthogonal by Löwdin's method, and our own script averages over energy, so counts and shares are approximate.", "A shell's centre is the mean energy of the middle 80% of its filled states, over all its element's atoms, and its marks are the means around their 10% and 90% points. Its count includes its share of the bonds, so a formally empty shell has one too.", "r²SCAN puts Gd's filled 4f states about 3 eV too high, and its empty ones too low.", "Energies are from the Fermi level, and states are counted down to −12 eV, or −17 for Gd 5d and Pa 6d. A shell may have gaps between its marks, so its centre is a mean and needn't be a level. Weight in a distant band can pull a mark far out, and the centre too.", "In reality the 5f states of Pa are much changed by spin–orbit coupling and by correlation, which are left out, so their figures are only a rough guide.", "Densities of states are of both spins, and are converged to about 5%, except beside narrow peaks and in dips. Those at the Fermi level are averaged over about 0.1 eV, so beside a steep edge they take in its tail.", "The rest of the states lies in shells that aren't named, such as most elements' outer s, or in no orbital, as between the atoms. Most metals' empty p shells aren't projected on, so their neighbours' counts and shares take in part of that weight.", "The d shells of Gd and Pa are wide enough to take in part of the neighbours' states, so their weight in the filled states and at the Fermi level can be too high.", "These states are calculated without spin–orbit coupling, which would split Gd 4f.", "The remaining notes are on the crystal's structure and ground state.", "Few compounds of Pa have been made, so a missing competing phase is likelier than usual.", "DFT can miss strong correlation in the 5f bands of protactinium, so the real states at the Fermi level may be quite different.", "r²SCAN can choose the wrong magnetic order in a metal."], "values": {"filled_shells": {"Gd 5d": {"electrons_per_atom": 2.0, "centre_eV": -2.22, "lower_mark_eV": -3.9, "upper_mark_eV": -0.5}, "Gd 4f": {"electrons_per_atom": 7.0, "centre_eV": -5.26, "lower_mark_eV": -5.3, "upper_mark_eV": -5.2}, "Pa 6d": {"electrons_per_atom": 3.0, "centre_eV": -3.29, "lower_mark_eV": -4.5, "upper_mark_eV": -1.3}, "Pa 5f": {"electrons_per_atom": 1.7, "centre_eV": -1.91, "lower_mark_eV": -3.6, "upper_mark_eV": -0.3}, "Ru 4d": {"electrons_per_atom": 7.3, "centre_eV": -2.46, "lower_mark_eV": -4.0, "upper_mark_eV": -1.1}}, "states_at_the_fermi_level_per_eV_per_atom": 0.73, "mean_states_per_eV_per_atom_in_ranges_from_the_fermi_level": {"−1.5 to 0 eV": 0.8, "−0.3 to 0 eV": 0.6, "0 to 0.3 eV": 0.81, "0 to 1.5 eV": 1.48}, "shares_at_the_fermi_level_percent": {"Ru 4d": 37, "Pa 5f": 24, "Gd 5d": 17, "Pa 6d": 10, "Gd 4f": 1, "the rest": 11}, "states_at_the_fermi_level_per_eV_per_atom_of_its_element": {"Gd 5d": 0.49, "Gd 4f": 0.035, "Pa 6d": 0.3, "Pa 5f": 0.71, "Ru 4d": 0.54}}, "structure": {"cell": {"a": 3.415, "c": 6.985}, "sites": [["Gd", "1a", 0, 0, 0], ["Pa", "1b", 0, 0, 0.5], ["Ru", "2h", 0.5, 0.5, 0.2875]], "relaxed_in": "r²SCAN", "starting_structure": "a calculated one from the Open Quantum Materials Database"}, "ground_state": {"method": "r²SCAN", "program": "our DFT code", "energy_above_hull_meV_per_atom": 39, "magnetic_order": "ferromagnetic"}, "notes_on_the_results": {"notes": ["Within 1.5 eV of the Fermi level the density of states, per eV and atom and averaged over about 0.1 eV, is highest (2.68) at the upper end of that range. Within 1.5 eV of the Fermi level it is lowest (0.54) at −0.30 eV."]}, "run_times": {"this_property": ["Our DFT code, r²SCAN single point with density of states (4 atoms, 500 k-points, 3,610-point k-mesh for the density of states, spin-polarised): 2.9 min on 4 vCPUs (Intel Xeon)."]}}